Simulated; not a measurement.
{"formula": "Li2In2SiSe6", "space_group": "Cc", "property": "doping limits", "method": {"name": "r²SCAN+rVV10 supercells of the charged native defects, at one k-point, corrected for their size, and set against HSE06's band edges", "program": "VASP 6.6.1, with our DFT code for the band edges and the permittivity, and pydefect 0.10.1 for the correction", "known_error": "Where two crystals' limits differed by 0.75 eV or more, the one with the lower value had reached the higher measured carrier density in 26 of 26 p-type pairs, mostly against three oxides, and 36 of 47 n-type ones, and in wide gaps the limits can be too hopeful by 0.7 eV or more."}, "notes": ["A limit is the Fermi level at which the first of these native defects costs nothing, and says nothing of whether a dopant dissolves or is shallow.", "The remaining notes are on the crystal's structure and ground state.", "The gap in r²SCAN+rVV10 is typically 20 to 30% too narrow, by our tests."], "values": {"host_band_gap_eV": 2.46, "p_type_limit_above_valence_band_eV": 0.52, "n_type_limit_below_conduction_band_eV": 0.23, "growth_for_these_limits": "the best for each doping"}, "structure": {"cell": {"a": 12.67, "b": 7.368, "c": 12.614, "beta": 109.92}, "sites": [["Li", "4a", 0, 0.1016, 0], ["Li", "4a", 0.2102, 0.3007, 0.6654], ["In", "4a", 0.0222, 0.4035, 0.3127], ["In", "4a", 0.3441, 0.0674, 0.0095], ["Si", "4a", 0.2749, 0.2328, 0.2516], ["Se", "4a", 0.0178, 0.2544, 0.4978], ["Se", "4a", 0.1979, 0.2638, 0.0627], ["Se", "4a", 0.2044, 0.0191, 0.8029], ["Se", "4a", 0.2305, 0.4795, 0.335], ["Se", "4a", 0.3959, 0.2364, 0.6222], ["Se", "4a", 0.4635, 0.2485, 0.3021]], "relaxed_in": "r²SCAN+rVV10", "starting_structure": "a measured one from the Crystallography Open Database"}, "ground_state": {"method": "r²SCAN+rVV10", "program": "our DFT code", "energy_above_hull_meV_per_atom": 0, "magnetic_order": "none"}, "notes_on_the_results": {"notes": ["The limits are from vacancies of Li, In, Si and Se; the vacancy of a whole SiSe₄ ion; interstitial Li, In, Si and Se; the antisites Se on Li, Se on Si, Se on In, Li on Se, Si on Li, Si on In, In on Se, In on Li, Li on Si, Li on In, Si on Se and In on Si. Of the sites of Se, only three were calculated. Net charges are in brackets, with any spin. With its electrons paired, each is taken at its usual charges, or, if it has none, at growing charges of both signs, up to one that is too great for it, and beyond 4 only as far as its ions' full charges lead. Unpaired electrons are tried where one of those states has a level for them. A listed state needn't be the defect's stable one anywhere in the gap, and at a high charge may include carriers that the host traps beside it. No molecular ion was calculated as an interstitial. The supercell has 66 atoms, and its images lie 12.6 Å apart. There, at one mean-value k-point, away from Γ, VASP relaxed 139 defect structures with PBEsol, and then, with r²SCAN+rVV10, each defect's best at each charge that it held. A relaxation stops, often at its first step in the second functional, once it is predicted to gain under 4 meV more in the first or 8 meV in the second, and that gain is counted. One that runs out of steps may have up to 50 meV left. The size correction (after Kumagai and Oba) uses a static permittivity of 8.8 to 10.7 by axis.", "Aligned by the mean electrostatic potential, HSE06's valence-band top lies 0.32 eV below r²SCAN+rVV10's, and its conduction-band bottom 0.20 eV above r²SCAN+rVV10's, whose gap is 1.94 eV with the supercell's settings. The chemical potentials are bounded by the crystal's competing phases, calculated in our DFT code with r²SCAN+rVV10 at 0 K. Any lower form of its own formula is ignored.", "p-type limit: 0.52 eV, counted from the valence-band top into the gap. With the Fermi level there, interstitial Li (+), Si on In (+) and In on Li (2+) cost nothing. This is in the growth that favours p-type doping most, with chemical potentials, counted from the elements at 0 K, of −2.26 eV for Li, −1.86 eV for In, −1.59 eV for Si and 0.00 eV for Se, in equilibrium with elemental Se.", "In that growth, with the Fermi level at the valence-band top, the formation energies, in the order in which the donors would pin it, are −0.52 eV for interstitial Li (+), −0.52 eV for Si on In (+), −1.05 eV for In on Li (2+), −0.06 eV for Si on Li (3+), 0.07 eV for interstitial In (3+), 0.33 eV for Se on Li (3+), 0.40 eV for Se on In (3+), 0.28 eV for Se on Li (2+, spin 1/2), 0.51 eV for Li on Se (3+), 0.39 eV for the Se vacancy (2+), 0.51 eV for Se on In (2+, spin 1/2), 0.57 eV for interstitial In (2+, spin 1/2), 0.90 eV for In on Se (3+), 0.68 eV for Se on Si (2+), 0.44 eV for In on Li (+, spin 1/2), 0.45 eV for Se on Li (+), 0.90 eV for Si on Li (2+, spin 1/2), 1.88 eV for interstitial Si (4+), 0.51 eV for Se on In (+), 1.40 eV for Li on Se (2+, spin 1/2), 2.59 eV for interstitial Si (3+, spin 1/2), 2.14 eV for In on Se (2+, spin 1/2), 1.11 eV for Se on Si (+, spin 1/2), 1.35 eV for interstitial In (+), 1.44 eV for Li on Se (+), 1.73 eV for the Se vacancy (+, spin 1/2) and 2.97 eV for In on Se (+). Where a defect costs more at a greater charge, by these energies it never takes that charge with the Fermi level in the gap. For the SiSe₄ vacancy (4+), a lower form of interstitial Si (4+) and In on Se (5+) there is only a rough estimate from PBEsol, by which each would pin the Fermi level later. Interstitial Li (+) has 4 Se at 2.55 to 2.69 Å, 1 Li at 2.87 Å, 1 Si at 3.09 Å and 1 In at 3.11 Å.", "n-type limit: 0.23 eV, counted from the conduction-band bottom into the gap. With the Fermi level there, the Li vacancy (−) and Li on In (2−) cost nothing. This is in the growth that favours n-type doping most, with chemical potentials, counted from the elements at 0 K, of −1.80 eV for Li, −0.69 eV for In, 0.00 eV for Si and −0.81 eV for Se, in equilibrium with elemental Si and solid LiInSe₂ from the Materials Project.", "In that growth, with the Fermi level at the conduction-band bottom, the formation energies, in the order in which the acceptors would pin it, are −0.23 eV for the Li vacancy (−), −0.47 eV for Li on In (2−), 0.62 eV for the In vacancy (3−), 1.05 eV for Li on Si (3−), 1.95 eV for the Si vacancy (4−), 0.62 eV for In on Si (−), 1.34 eV for the Se vacancy (2−), 2.13 eV for the Si vacancy (3−, spin 1/2), 1.51 eV for the In vacancy (2−, spin 1/2), 2.60 eV for Se on Li (3−), 1.83 eV for Si on Se (2−), 2.84 eV for Li on Se (3−), 1.91 eV for interstitial Se (2−), 1.96 eV for Li on Si (2−, spin 1/2), 3.10 eV for In on Se (3−), 2.37 eV for Se on Li (2−, spin 1/2), 1.43 eV for the Se vacancy (−, spin 1/2), 2.95 eV for In on Se (2−, spin 1/2), 1.50 eV for Li on In (−, spin 1/2), 1.87 eV for Se on Li (−), 2.18 eV for Si on Se (−, spin 1/2), 2.21 eV for In on Se (−), 2.30 eV for Li on Se (−) and 2.44 eV for interstitial Se (−, spin 1/2). Where a defect costs more at a greater charge, by these energies it never takes that charge with the Fermi level in the gap. Around the Li vacancy (−), its 4 nearest Se (at first 2.63 Å away) move about 0.05 Å inwards.", "HSE06 often falls short in a gap this wide. DD-RSH-CAM, a hybrid whose exact exchange follows the crystal's screening in r²SCAN, puts the band edges 3.0 eV apart, by our DFT code and without spin–orbit coupling. With its edges in place of HSE06's, the same defects would give a p-type limit of 0.79 eV and an n-type limit of 0.51 eV. In our tests on four oxides and nitrides, published n-type limits lay within about 0.2 eV of DD-RSH-CAM's, and three p-type ones between the two hybrids'.", "Li on Se (2−), In on Si (3−) and In on Si (2−) are left out, since each doesn't hold that charge here, and gives electrons to the conduction band or to distant atoms. Whether a defect holds a charge was tested only in PBEsol or r²SCAN, so a state that is left out might be held with the Fermi level between r²SCAN's band edge and HSE06's. A hole or an electron in a wide orbital that is made of a band's own states is taken to move with that band's edge from r²SCAN to HSE06. The formation energies above include that change, which is 0.32 eV for Li on In (−, spin 1/2)."]}, "run_times": {"this_property": ["Our DFT code, r²SCAN single point (22 atoms, 24 k-points): 23 s on 4 vCPUs (AMD EPYC).", "Our DFT code, r²SCAN single point (22 atoms, 75 k-points): 15 s on 16 vCPUs (AMD EPYC).", "Our DFT code, r²SCAN single point with band energies (22 atoms, 24 k-points, bands at 54 k-points): 36 s on 16 vCPUs (Intel Xeon).", "Our DFT code, r²SCAN single point with band energies (22 atoms, 24 k-points, bands at 5 k-points): 22 s on 4 vCPUs (AMD EPYC).", "Our DFT code, HSE06 single point (22 atoms, 24 k-points): 2.8 min on 32 vCPUs (Intel Xeon).", "Our DFT code, r²SCAN single point with band energies (22 atoms, 32 k-points, bands at 4 k-points): 57 s on 4 vCPUs (Intel Xeon).", "Our DFT code, r²SCAN DFPT Γ-point phonons, permittivity and Born charges with their ground state (22 atoms, 30 k-points, further k-points of its own for the field's response): 7.0 min on 16 vCPUs (Intel Xeon).", "pydefect, finite-size charge corrections, 190 runs: 2 to 3 s each on 4 vCPUs, summing to 6.8 min.", "Our DFT code, r²SCAN DFPT permittivity and Born charges with their ground state (22 atoms, 30 k-points, further k-points of its own for the field's response): 79 s on 16 vCPUs (AMD EPYC).", "Our DFT code, RPA@r²SCAN dielectric matrix at one q-point with its ground state (22 atoms, 3 k-points, 2,309 empty bands, 100 eV screening cutoff): 2.0 min on 16 vCPUs (AMD EPYC).", "Our DFT code, DD-RSH-CAM single point (22 atoms, 24 k-points): 2.0 min on 32 vCPUs (AMD EPYC).", "Its runs, timed or not, include those on the perfect crystal, and any on an element, but not those behind its hull of competing phases."]}}